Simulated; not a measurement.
{"formula": "C6H8Cl2F3N3", "space_group": "Cmcm", "property": "band gap", "method": {"name": "HSE06, without phonons or spin–orbit coupling, but for the values that name the coupling", "program": "dft", "known_error": ""}, "structure": {"cell": {"a": 15.871, "b": 9.518, "c": 6.009}, "sites": [["C", "4c", 0, -0.0144, 0.25], ["C", "4c", 0, 0.2834, 0.25], ["C", "8g", 0.0747, 0.0605, 0.25], ["C", "8g", 0.0756, 0.2056, 0.25], ["H", "8g", 0.0541, 0.482, 0.25], ["H", "8g", 0.2067, 0.2092, 0.25], ["H", "16h", 0.1622, 0.3398, 0.1072], ["N", "4c", 0, 0.425, 0.25], ["N", "8g", 0.1556, 0.2784, 0.25], ["Cl", "8g", 0.1687, 0.6263, 0.25], ["F", "4c", 0, 0.8458, 0.25], ["F", "8g", 0.1471, -0.0106, 0.25]], "relaxed_in": "r²SCAN+rVV10", "starting_structure": "a calculated one from the Materials Cloud three-dimensional crystals database, as copied in the data set Massive Atomic Diversity"}, "values": {"band_gap_eV": 3.61, "gap_type": "direct", "valence_top_at": "Γ", "conduction_bottom_at": "Γ", "least_direct_gap_eV": 3.61, "band_gap_with_spin_orbit_eV": 3.61}, "ground_state": {"method": "r²SCAN+rVV10", "program": "dft", "energy_above_hull_meV_per_atom": 192, "band_gap_eV": 2.86, "magnetic_order": "none"}, "notes_on_the_results": {"notes": ["Spin–orbit coupling doesn't change the gap in r²SCAN on this structure, and so is taken not to change HSE06's."]}, "run_times": {"this_property": ["HSE06 single point with band energies (44 atoms, 36 k-points, bands at 4 k-points): 33 s on 16 vCPUs (AMD EPYC).", "r²SCAN single point (44 atoms, 24 k-points): 13 s on 4 vCPUs (AMD EPYC).", "r²SCAN single point (44 atoms, 96 k-points): 9 s on 16 vCPUs (AMD EPYC).", "r²SCAN single point with band energies (44 atoms, 24 k-points, bands at 48 k-points): 13 s on 16 vCPUs (AMD EPYC).", "r²SCAN single point with band energies (44 atoms, 24 k-points, bands at 4 k-points): 12 s on 4 vCPUs (AMD EPYC).", "r²SCAN+SOC single point with band energies (44 atoms, 24 k-points, with a search for the band edges over many further k-points): 17 s on 16 vCPUs (AMD EPYC).", "Together these used 21 vCPU-minutes.", "Of these, the runs added for a study of the band edges with spin–orbit coupling (methods run: r²SCAN, r²SCAN+SOC) used 12 vCPU-minutes.", "A calculation may also rest on runs that weren't added for it."]}}